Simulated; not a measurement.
{"formula": "C13H16O4S", "space_group": "P2_1", "property": "electric field gradients and quadrupole couplings", "method": {"name": "r²SCAN+rVV10", "program": "dft", "known_error": "In our tests on 74 crystals, 83 quadrupole couplings of various elements lay typically 10% from the measured ones, and within 25% four times in five, though small ones can be far off."}, "notes": ["The gradients are for atoms at rest. Vzz is the tensor's principal value of largest size. A coupling is the size of eQVzz/h, for the isotope's tabulated quadrupole moment Q (Stone, IAEA, INDC(NDS)-0833, 2021). A site's number counts its element's sites in the structure's order.", "Our tests had no ²H. Where water or a CH₃, NH₃ or NH₄ group turns, a measured coupling is an average, and can be far smaller.", "The remaining notes are on the crystal's structure and ground state.", "In a crystal of molecules, the gap in r²SCAN+rVV10 was typically 35 to 45% narrower than by G₀W₀ in our tests."], "caution": "Some of these results are doubtful; see the notes after them.", "structure": {"cell": {"a": 8.356, "b": 7.584, "c": 9.959, "beta": 101.47}, "sites": [["C", "2a", 0.0231, 0, 0.2753], ["C", "2a", 0.061, 0.5961, 0.8278], ["C", "2a", 0.1142, 0.8426, 0.254], ["C", "2a", 0.1366, 0.6887, 0.3551], ["C", "2a", 0.2759, 0.8072, 0.3498], ["C", "2a", 0.2631, 0.2968, 0.5694], ["C", "2a", 0.3068, 0.2568, 0.0656], ["C", "2a", 0.3581, 0.7781, 0.8534], ["C", "2a", 0.401, 0.3106, 0.9726], ["C", "2a", 0.4508, 0.7229, 0.7592], ["C", "2a", 0.3807, 0.2132, 0.1994], ["C", "2a", 0.4304, 0.8222, 0.9872], ["C", "2a", 0.5037, 0.6229, 0.3609], ["H", "2a", 0.0295, 0.0438, 0.3804], ["H", "2a", 0.1108, 0.806, 0.1482], ["H", "2a", 0.0801, 0.6974, 0.4435], ["H", "2a", 0.1347, 0.561, 0.3066], ["H", "2a", 0.0714, 0.561, 0.935], ["H", "2a", 0.1752, 0.2485, 0.0341], ["H", "2a", 0.1755, 0.3341, 0.4776], ["H", "2a", 0.2013, 0.2174, 0.6358], ["H", "2a", 0.3137, 0.9007, 0.4327], ["H", "2a", 0.3437, 0.3456, 0.8687], ["H", "2a", 0.3929, 0.6953, 0.654], ["H", "2a", 0.3133, 0.4155, 0.6248], ["H", "2a", 0.4329, 0.523, 0.403], ["H", "2a", 0.3081, 0.1735, 0.2729], ["H", "2a", 0.3571, 0.8668, 0.0584], ["H", "2a", 0.5709, 0.5647, 0.2883], ["O", "2a", 0.1097, 0.8395, 0.6555], ["O", "2a", 0.0894, 0.9228, 0.8942], ["O", "2a", 0.3996, 0.7488, 0.2847], ["O", "2a", 0.3882, 0.196, 0.5273], ["S", "2a", 0.1445, 0.8006, 0.801]], "relaxed_in": "r²SCAN+rVV10", "starting_structure": "a measured one from the Crystallography Open Database"}, "values": {"sites": {"C1": {"Vzz_1e21_V_per_m2": 4.0, "asymmetry": 0.21}, "C2": {"Vzz_1e21_V_per_m2": -1.81, "asymmetry": 0.28}, "C3": {"Vzz_1e21_V_per_m2": 1.85, "asymmetry": 0.34}, "C4": {"Vzz_1e21_V_per_m2": 2.09, "asymmetry": 0.21}, "C5": {"Vzz_1e21_V_per_m2": 3.68, "asymmetry": 0.51}, "C6": {"Vzz_1e21_V_per_m2": 4.09, "asymmetry": 0.09}, "C7": {"Vzz_1e21_V_per_m2": 3.55, "asymmetry": 0.04}, "C8": {"Vzz_1e21_V_per_m2": -2.18, "asymmetry": 0.13}, "C9": {"Vzz_1e21_V_per_m2": 3.03, "asymmetry": 0.09}, "C10": {"Vzz_1e21_V_per_m2": 3.02, "asymmetry": 0.2}, "C11": {"Vzz_1e21_V_per_m2": 3.06, "asymmetry": 0.08}, "C12": {"Vzz_1e21_V_per_m2": 3.45, "asymmetry": 0.24}, "C13": {"Vzz_1e21_V_per_m2": -4.02, "asymmetry": 0.73}, "H1": {"Vzz_1e21_V_per_m2": 2.76, "asymmetry": 0.03, "isotope": "2H", "quadrupole_coupling_size_MHz": 0.19, "highest_NQR_line_MHz": 0.144}, "H2": {"Vzz_1e21_V_per_m2": 2.83, "asymmetry": 0.09, "isotope": "2H", "quadrupole_coupling_size_MHz": 0.196, "highest_NQR_line_MHz": 0.151}, "H3": {"Vzz_1e21_V_per_m2": 2.9, "asymmetry": 0.06, "isotope": "2H", "quadrupole_coupling_size_MHz": 0.2, "highest_NQR_line_MHz": 0.153}, "H4": {"Vzz_1e21_V_per_m2": 2.91, "asymmetry": 0.06, "isotope": "2H", "quadrupole_coupling_size_MHz": 0.201, "highest_NQR_line_MHz": 0.154}, "H5": {"Vzz_1e21_V_per_m2": 2.79, "asymmetry": 0.09, "isotope": "2H", "quadrupole_coupling_size_MHz": 0.193, "highest_NQR_line_MHz": 0.149}, "H6": {"Vzz_1e21_V_per_m2": 2.88, "asymmetry": 0.06, "isotope": "2H", "quadrupole_coupling_size_MHz": 0.199, "highest_NQR_line_MHz": 0.152}, "H7": {"Vzz_1e21_V_per_m2": 2.72, "asymmetry": 0.08, "isotope": "2H", "quadrupole_coupling_size_MHz": 0.188, "highest_NQR_line_MHz": 0.145}, "H8": {"Vzz_1e21_V_per_m2": 2.63, "asymmetry": 0.09, "isotope": "2H", "quadrupole_coupling_size_MHz": 0.182, "highest_NQR_line_MHz": 0.14}, "H9": {"Vzz_1e21_V_per_m2": 2.73, "asymmetry": 0.12, "isotope": "2H", "quadrupole_coupling_size_MHz": 0.189, "highest_NQR_line_MHz": 0.147}, "H10": {"Vzz_1e21_V_per_m2": 2.9, "asymmetry": 0.05, "isotope": "2H", "quadrupole_coupling_size_MHz": 0.2, "highest_NQR_line_MHz": 0.153}, "H11": {"Vzz_1e21_V_per_m2": 2.87, "asymmetry": 0.04, "isotope": "2H", "quadrupole_coupling_size_MHz": 0.198, "highest_NQR_line_MHz": 0.151}, "H12": {"Vzz_1e21_V_per_m2": 2.71, "asymmetry": 0.07, "isotope": "2H", "quadrupole_coupling_size_MHz": 0.187, "highest_NQR_line_MHz": 0.144}, "H13": {"Vzz_1e21_V_per_m2": 2.6, "asymmetry": 0.05, "isotope": "2H", "quadrupole_coupling_size_MHz": 0.18, "highest_NQR_line_MHz": 0.137}, "H14": {"Vzz_1e21_V_per_m2": 2.89, "asymmetry": 0.04, "isotope": "2H", "quadrupole_coupling_size_MHz": 0.2, "highest_NQR_line_MHz": 0.152}, "H15": {"Vzz_1e21_V_per_m2": 2.89, "asymmetry": 0.06, "isotope": "2H", "quadrupole_coupling_size_MHz": 0.2, "highest_NQR_line_MHz": 0.153}, "H16": {"Vzz_1e21_V_per_m2": 2.61, "asymmetry": 0.04, "isotope": "2H", "quadrupole_coupling_size_MHz": 0.18, "highest_NQR_line_MHz": 0.137}, "O1": {"Vzz_1e21_V_per_m2": 12.1, "asymmetry": 0.16, "Vzz_axis": "towards a neighbouring S", "isotope": "17O", "quadrupole_coupling_size_MHz": 7.5, "highest_NQR_line_MHz": 2.24}, "O2": {"Vzz_1e21_V_per_m2": 12.0, "asymmetry": 0.22, "Vzz_axis": "towards a neighbouring S", "isotope": "17O", "quadrupole_coupling_size_MHz": 7.44, "highest_NQR_line_MHz": 2.21}, "O3": {"Vzz_1e21_V_per_m2": 17.8, "asymmetry": 0.93, "Vzz_axis": "at 31° to its shortest bond (to C)", "isotope": "17O", "quadrupole_coupling_size_MHz": 11.0, "highest_NQR_line_MHz": 2.95}, "O4": {"Vzz_1e21_V_per_m2": 17.4, "asymmetry": 0.97, "Vzz_axis": "at 36° to its shortest bond (to C)", "isotope": "17O", "quadrupole_coupling_size_MHz": 10.8, "highest_NQR_line_MHz": 2.87}, "S": {"Vzz_1e21_V_per_m2": -1.69, "asymmetry": 0.25, "isotope": "33S", "quadrupole_coupling_size_MHz": 2.83, "highest_NQR_line_MHz": 1.43}}}, "ground_state": {"method": "r²SCAN+rVV10", "program": "dft", "energy_above_hull_meV_per_atom": 256, "magnetic_order": "none"}, "notes_on_the_results": {"notes": ["By Löwdin's projections, O1's p orbital along the axis of Vzz holds 1.45 electrons, and the two across it 1.76 each on average; O3's p orbital along the axis of Vzz holds 1.25 electrons, and the two across it 1.75 each on average; O4's p orbital along the axis of Vzz holds 1.25 electrons, and the two across it 1.75 each on average. These counts move charge from anions to cations, so they compare only between sites with like neighbours, and to about 0.03 electron. In our tests such counts followed large changes of a gradient, but not always those of about 10%.", "Where the asymmetry is near 1, Vzz's sign and axis say little.", "The remaining notes are on the crystal's structure and ground state.", "The crystal's relaxation moved far from the starting structure.", "Its volume ends 10% smaller and its cell's b ends 8% shorter than in the measured structure from which it began. The calculation leaves out thermal and zero-point expansion."]}, "run_times": {"this_property": ["r²SCAN+rVV10 single point with electric field gradients (68 atoms, 60 k-points): 26 s on 16 vCPUs (AMD EPYC).", "r²SCAN+rVV10 single point (68 atoms, 60 k-points): 48 s on 16 vCPUs (AMD EPYC).", "Together these used 20 vCPU-minutes."]}}